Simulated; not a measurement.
{"formula": "Na2ZnTi3O8", "space_group": "R3m", "property": "band gap", "method": {"name": "HSE06, without phonons or spin–orbit coupling, but for the values that name the coupling", "program": "dft"}, "values": {"band_gap_eV": 4.25, "gap_type": "direct", "valence_top_at": "Γ", "conduction_bottom_at": "Γ", "least_direct_gap_eV": 4.25, "band_gap_with_spin_orbit_eV": 4.24}, "structure": {"cell": {"a": 5.987, "c": 16.641}, "sites": [["Na", "3a", 0, 0, 0], ["Na", "3a", 0, 0, 0.3649], ["Zn", "3a", 0, 0, 0.5708], ["Ti", "9b", 0.1685, 0.8315, 0.8308], ["O", "3a", 0, 0, 0.2295], ["O", "3a", 0, 0, 0.7729], ["O", "9b", 0.1522, 0.8478, 0.107], ["O", "9b", 0.1808, 0.8192, 0.5651]], "relaxed_in": "r²SCAN", "starting_structure": "a calculated one from the Alexandria database"}, "ground_state": {"method": "r²SCAN", "program": "dft", "energy_above_hull_meV_per_atom": 56, "band_gap_eV": 2.98, "magnetic_order": "none"}, "notes_on_the_results": {"notes": ["The gap with spin–orbit coupling is HSE06's, less the 0.01 eV that the coupling takes from the gap in r²SCAN on this structure."], "on_the_method": {"known_error": "In our tests on 35 oxides of early transition metals to which it gave over 4 eV, HSE06's gap was always wider than the measured one, mostly an edge of absorption, by 1.0 eV on average."}}, "run_times": {"this_property": ["HSE06 single point (14 atoms, 4×4×4 k-mesh): 19 s on 16 vCPUs (Intel Xeon).", "r²SCAN+SOC single point with band energies (14 atoms, 4×4×4 k-mesh, with a search for the band edges over many further k-points): 35 s on 16 vCPUs (Intel Xeon).", "Together these used 14 vCPU-minutes.", "Of these, the runs added for a study of the band edges with spin–orbit coupling (methods run: r²SCAN+SOC) used 9.3 vCPU-minutes.", "A calculation may also rest on runs that weren't added for it."]}}